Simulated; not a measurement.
{"formula": "K3NaCr2O8", "space_group": "P-3m1", "property": "Seebeck coefficient against doping and temperature", "of": {"carriers": "electrons"}, "method": {"name": "Boltzmann equation at a constant relaxation time, on HSE06's bands with spin–orbit coupling, as our own script fitted them to its levels and r²SCAN's", "program": "The DFT code and BoltzTraP2 26.3.1", "known_error": "In our only tests with gaps over 1 eV in r²SCAN, on three oxides and TiCoSb, whose gaps reach 2.2 eV, it fell short of all 14 measured coefficients, typically by a third."}, "notes": ["BoltzTraP2 interpolated the bands from 42 k-points that symmetry leaves distinct, and misses further points near the edges by about 3 meV.", "Each mass is that of one parabolic band with as many electrons and the same conductivity or Seebeck coefficient.", "The values without an axis are for grains of all orientations side by side.", "While one sign of carrier conducts, the coefficient depends on how the relaxation time changes with energy, and not on its length. The second set of values has scattering in proportion to the density of states, which in doped crystals missed measurements by more, nearly always falling short, and sometimes had the wrong sign.", "Doping only moves the Fermi level in the static crystal's bands, which is crude at 10²¹ per cm³. Phonon drag and polarons are left out, and whether the crystal can be so doped or so heated isn't calculated.", "The remaining notes are on the crystal's structure and ground state.", "In a chromate or an alkali metal's vanadate, the gap in r²SCAN can be too wide, as four were by 15 to 23% in our tests."], "caution": "Some of these results are doubtful; see the notes after them.", "structure": {"cell": {"a": 5.814, "c": 7.478}, "sites": [["K", "1a", 0, 0, 0], ["K", "2d", "1/3", "2/3", 0.3386], ["Na", "1b", 0, 0, 0.5], ["Cr", "2d", "1/3", "2/3", 0.7762], ["O", "2d", "1/3", "2/3", 0.9928], ["O", "6i", 0.1802, 0.8198, 0.6983]], "relaxed_in": "r²SCAN", "starting_structure": "a measured one from the Crystallography Open Database"}, "values": {"net_doping_per_cm3": [1e+18, 1e+19, 1e+20, 1e+21], "seebeck_coefficient_microvolt_per_K": {"300 K": [-761, -562, -364, -166], "600 K": [-818, -620, -421, -223], "900 K": [-851, -652, -454, -255]}, "seebeck_coefficient_with_scattering_by_density_of_states_microvolt_per_K": {"300 K": [-722, -524, -326, -131], "600 K": [-792, -594, -395, -198], "900 K": [-833, -634, -436, -238]}, "seebeck_coefficient_by_axis_microvolt_per_K": {"a": {"300 K": [-760, -561, -363, -164], "600 K": [-816, -617, -419, -220], "900 K": [-848, -650, -451, -253]}, "c": {"300 K": [-765, -566, -368, -172], "600 K": [-827, -629, -430, -233], "900 K": [-860, -661, -463, -264]}}, "conductivity_over_relaxation_time_1e18_per_ohm_m_s": {"300 K": [0.0043, 0.042, 0.42, 3.7], "600 K": [0.0024, 0.023, 0.23, 2.1], "900 K": [0.0016, 0.016, 0.16, 1.5]}, "conductivity_over_relaxation_time_by_axis_1e18_per_ohm_m_s": {"a": {"300 K": [0.0051, 0.051, 0.51, 4.5], "600 K": [0.0028, 0.028, 0.28, 2.5], "900 K": [0.0018, 0.018, 0.18, 1.7]}, "c": {"300 K": [0.0025, 0.025, 0.24, 2.2], "600 K": [0.0014, 0.014, 0.14, 1.3], "900 K": [0.001, 0.01, 0.1, 0.95]}}, "fermi_level_above_the_conduction_band_bottom_eV": {"300 K": [-0.18, -0.12, -0.06, 0.01], "600 K": [-0.42, -0.3, -0.18, -0.05], "900 K": [-0.67, -0.49, -0.31, -0.12]}, "conductivity_mass_in_electron_masses": {"300 K": [6.6, 6.6, 6.7, 7.6], "600 K": [12, 12, 12, 13], "900 K": [18, 18, 18, 19]}, "seebeck_mass_in_electron_masses": {"300 K": [7.9, 7.9, 7.8, 7.1], "600 K": [6.2, 6.2, 6.1, 5.8], "900 K": [5.3, 5.3, 5.3, 5.1]}, "highest_power_factor_over_relaxation_time_1e10_W_per_m_K2_s": {"300 K": 10, "600 K": 11, "900 K": 9.5}, "doping_at_that_power_factor_per_cm3": {"300 K": 8e+20, "600 K": 1e+21, "900 K": 1e+21}, "seebeck_coefficient_at_that_power_factor_microvolt_per_K": {"300 K": -189, "600 K": -223, "900 K": -255}, "gap_of_these_bands_eV": 4.49}, "ground_state": {"method": "r²SCAN", "program": "dft", "energy_above_hull_meV_per_atom": 0, "magnetic_order": "none"}, "notes_on_the_results": {"notes": ["The electrons are so heavy that they may hop rather than move in bands, which the calculation assumes.", "The bands are r²SCAN's, corrected by a fit to HSE06's own levels at 35 k-points. Near the edges the fit misses a point that is left out of it by about 3 meV, on average.", "The bands have a gap of 4.49 eV, against a gap of 3.32 eV in r²SCAN with spin–orbit coupling.", "Within 0.3 eV of their bottom, the conduction bands have minima at M (3 valleys), at Γ (one valley, 0.11 eV higher), at K (2 valleys, 0.20 eV higher), at Γ (one valley, 0.23 eV higher) and further off at other points. Valleys with a barrier of under 15 meV between them count as one.", "The highest power factor is sought among the dopings of 10¹⁷ to 10²¹ per cm³ that give the coefficient the carriers' own sign, and leave the Fermi level within 0.5 eV of the gap. At 600 and 900 K it is still rising at one of those limits."]}, "run_times": {"this_property": ["r²SCAN+SOC single point with band energies, 4 runs (14 atoms, 48 k-points): from 8 s (bands at 6 k-points) to 11 s (bands at 36 k-points) on 16 vCPUs (AMD EPYC), summing to 40 s.", "Gaussian-process model of a hybrid's correction to the bands, 3 runs: 1 to 2 s each on 4 vCPUs (AMD EPYC), summing to 4 s.", "HSE06+SOC single point with band energies, 2 runs (14 atoms, 18 k-points, light settings): 2.1 min (bands at 11 k-points) and 2.8 min (bands at 18 k-points) on 16 vCPUs (AMD EPYC).", "BoltzTraP2, band interpolation and Boltzmann transport (14 atoms, 10 bands, 42 irreducible k-points): 3 s on 4 vCPUs (AMD EPYC).", "BoltzTraP2, band interpolation and search for valleys (14 atoms, 10 bands, 42 irreducible k-points): 2 s on 4 vCPUs (AMD EPYC).", "Together these used 89 vCPU-minutes."]}}